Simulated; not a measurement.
{"material": "amorphous SiO₂/largely crystalline HfO₂ with an oxide layer of 50% Ra and 50% Zr", "family": "dipole layers between amorphous silica and largely crystalline hafnia", "design": {"dopant": "Zr", "codopant": "Ra", "share": 50}, "added_cations_1e14_per_cm2": {"Ra": 3.63, "Zr": 3.63}, "method": "Learned potentials made this structure. NEP89 quenched the two films, and PET-MAD relaxed them, and then, with every mass set to 25 u, melted the middle of the stack at 5000 K, held it at 3200 K for 4.5 ps, cooled it to 1400 K in 9 ps and then to 100 K, and relaxed it. r²SCAN at 500 eV (PAW, Γ point, dipole correction) then relaxed it for up to 12 steps, towards 0.12 eV/Å. Atoms tagged 0 stayed where the potentials put them, and those tagged 2 moved as one body. The undoped stacks' and crystalline oxides' values were calculated beforehand in the DFT code, with the same PAW files. A threshold shift is the vacuum step of a blank, which is the same stack with a layer of HfO₂, less this stack's.", "check_against_measurements": "This method missed its check: for six elements, differences between mean shifts were 0.32 V off, where 0.25 was allowed and predicting no change gives 0.44. That supports a large change's direction, and not its size. The other quantities are unchecked. No measured shift was compared for Ra. No measured shift was compared for Zr.", "limits": "There is no silicon channel, gate metal or fixed charge, and the layer was put at the interface by hand. The potentials have no explicit long-range electrostatics. PET-MAD's energies favour large dipoles more than r²SCAN's do, so it probably exaggerates differences between layers. The slab's free faces can set its gap. The melt's height is fixed by an assumed volume for each oxide, which the added thickness mostly repeats.", "note": "This is one small glass. Its step scatters from glass to glass by 0.6 to 1.2 V, depending on the layer, so only the mean of many is a prediction. A state's shares are as the DFT code divides it among the atoms, and another division would give other shares.", "zero_of_the_shifts": "The blank only adds HfO₂ to HfO₂, which should shift nothing, yet its vacuum step lies 0.26 ± 0.05 V from that of the stack with no layer, for an unknown cause. So the zero of these shifts is unsure by about that much, and those from the blank were mostly more negative than the measured ones.", "threshold_shift_of_all_cells_V": {"mean": -0.737, "standard_error": 0.071, "cells": 128, "mean_from_the_stack_with_no_layer": -0.472}, "r2SCAN": {"vacuum_step_hafnia_less_silica_eV": -1.257, "slab_gap_eV": 3.655, "highest_filled_state_shares": {"O": 0.94, "Si": 0.0, "Hf": 0.03, "Zr": 0.02, "Ra": 0.01}, "lowest_empty_state_shares": {"O": 0.49, "Si": 0.0, "Hf": 0.46, "Zr": 0.05, "Ra": 0.0}, "threshold_shift_V": -0.236, "largest_force_left_eV_per_angstrom": 0.1, "dopants": {"Ra": {"effective_coordination_number": 6.0, "oxygen_bond_angstrom": 2.808, "share_of_its_oxygens_on_Si": 0.1, "share_of_its_oxygens_on_Hf": 0.76}, "Zr": {"effective_coordination_number": 4.72, "oxygen_bond_angstrom": 2.043, "share_of_its_oxygens_on_Si": 0.16, "share_of_its_oxygens_on_Hf": 0.68}}, "Si_O_Si_bridges": 46, "oxygens_on_one_Si": 4, "O_O_bonds": 0}, "HSE06_on_that_structure": {"vacuum_step_hafnia_less_silica_eV": -1.42, "slab_gap_eV": 4.641}, "structure_from_the_learned_potentials": {"cell_angstrom": [10.5, 10.5, 30.0], "elements": "O Si Si O O Si Si O O Si O O Si O O O O O Si O O O O O O O O O Si O O Si O O O Si Si O O O Si O O O Si O O Si O O Si Si Si O Si O O O O Si O O Si Si Si O Si Si O O O O Hf Hf O Hf Hf O O O Hf Hf O O O O O O O O O O Hf O O O Hf Hf Hf O O O O O O Hf O Hf O O O O O O O O O Hf Hf Hf O O O Hf O O O Hf O O Hf Hf Hf O O Hf O O Hf O O Hf O Hf O O O O Zr Ra Ra O O O Ra Zr O O O O O Zr Ra Zr", "tags": "10001011111010010011000010101010111011110000100001011100011010100010011012111211221212221212222112122111222112121122222121111112121121222211112211111111111111111111", "positions_angstrom": [[10.236, 0.096, 10.178], [2.773, 7.508, 6.344], [5.548, 6.995, 7.148], [3.584, 1.217, 8.089], [2.758, 0.902, 10.574], [3.217, 6.475, 8.854], [10.3, 5.002, 10.842], [2.771, 2.655, 12.475], [4.838, 9.982, 9.891], [6.24, 9.754, 10.748], [8.155, 2.458, 9.666], [2.497, 7.604, 7.944], [2.401, 1.1, 12.147], [8.548, 8.969, 6.186], [0.393, 4.509, 6.923], [10.35, 9.026, 12.352], [6.854, 7.806, 7.66], [10.115, 5.268, 9.286], [4.078, 0.88, 9.596], [4.383, 7.201, 13.251], [9.142, 8.653, 8.756], [6.147, 5.694, 6.387], [2.276, 0.732, 5.957], [8.913, 0.657, 7.723], [1.165, 4.166, 11.04], [10.33, 0.14, 5.579], [0.732, 1.0, 12.425], [8.212, 4.478, 7.63], [10.078, 0.062, 11.771], [4.796, 1.503, 5.807], [9.005, 4.246, 11.432], [2.027, 4.667, 6.876], [3.232, 6.742, 10.49], [8.673, 0.412, 12.358], [5.144, 2.039, 10.039], [0.05, 9.358, 9.177], [5.226, 3.635, 9.785], [6.117, 0.137, 12.177], [6.6, 8.278, 11.146], [1.979, 7.698, 12.466], [6.69, 4.342, 7.087], [7.545, 0.778, 5.463], [4.416, 7.71, 6.192], [2.776, 3.269, 6.467], [7.265, 1.048, 12.865], [5.593, 3.934, 8.23], [2.401, 5.958, 5.909], [9.656, 5.201, 7.738], [9.346, 6.672, 7.127], [7.26, 2.544, 12.274], [8.824, 0.057, 6.191], [2.685, 4.007, 11.595], [0.647, 7.814, 11.586], [0.88, 8.284, 10.07], [1.202, 10.078, 6.284], [2.55, 5.073, 8.365], [4.798, 6.534, 8.508], [10.31, 6.428, 11.65], [3.81, 4.114, 10.428], [6.364, 1.635, 6.22], [6.468, 4.291, 10.613], [6.475, 1.238, 7.802], [7.739, 3.344, 10.975], [3.366, 1.736, 6.574], [7.773, 1.135, 8.786], [0.888, 9.844, 7.875], [3.278, 6.761, 12.14], [8.456, 7.984, 7.452], [6.737, 3.186, 5.975], [2.934, 5.229, 12.626], [7.397, 10.496, 9.855], [1.851, 8.677, 5.691], [4.801, 3.457, 20.293], [4.687, 2.19, 24.111], [9.404, 1.345, 17.31], [5.318, 2.862, 17.132], [1.102, 8.633, 20.337], [2.936, 1.042, 24.535], [6.203, 0.991, 17.157], [0.724, 9.739, 18.68], [2.934, 10.108, 23.008], [6.439, 10.106, 23.006], [6.548, 3.813, 16.015], [4.686, 3.443, 22.53], [9.097, 5.669, 15.785], [6.439, 8.734, 24.476], [9.937, 8.732, 24.488], [8.198, 8.695, 22.525], [1.518, 0.834, 15.655], [2.934, 6.294, 24.537], [6.33, 10.008, 20.929], [4.687, 0.719, 22.72], [9.934, 4.853, 23.012], [8.186, 5.971, 22.717], [6.438, 1.041, 24.534], [6.608, 4.617, 20.883], [8.148, 6.115, 20.029], [4.686, 7.441, 24.108], [2.971, 5.742, 18.601], [1.178, 8.695, 22.525], [8.189, 3.445, 22.528], [10.025, 10.021, 20.884], [2.955, 9.374, 20.769], [5.184, 9.363, 18.734], [1.186, 0.722, 22.719], [2.933, 4.854, 23.015], [4.685, 5.968, 22.722], [1.028, 3.656, 20.211], [6.824, 7.545, 20.577], [6.438, 3.483, 24.482], [6.467, 2.776, 19.151], [8.189, 0.722, 22.716], [10.012, 2.36, 20.565], [7.59, 6.856, 18.164], [1.185, 3.444, 22.532], [2.932, 8.734, 24.476], [6.436, 6.293, 24.535], [8.189, 2.189, 24.11], [6.436, 4.855, 23.012], [6.326, 8.284, 17.285], [4.688, 8.693, 22.525], [8.121, 1.08, 19.884], [2.98, 6.019, 16.619], [8.18, 3.154, 20.322], [1.36, 2.046, 18.983], [2.935, 4.421, 20.717], [9.719, 4.818, 20.863], [8.188, 7.441, 24.108], [4.456, 1.574, 19.778], [9.932, 3.481, 24.486], [10.186, 0.929, 19.08], [6.255, 0.689, 19.154], [1.183, 7.442, 24.109], [1.732, 7.263, 19.12], [9.933, 6.289, 24.537], [9.937, 10.103, 23.01], [9.936, 1.038, 24.537], [1.184, 5.97, 22.721], [4.842, 8.399, 20.459], [4.609, 8.795, 16.245], [4.395, 6.774, 19.541], [7.565, 5.28, 16.822], [2.936, 3.484, 24.487], [1.186, 2.188, 24.114], [2.88, 0.013, 13.185], [7.77, 9.559, 18.405], [1.213, 4.682, 18.536], [5.963, 6.573, 16.109], [1.258, 9.959, 14.429], [10.38, 7.615, 16.982], [7.307, 7.431, 13.359], [8.354, 4.497, 18.702], [9.544, 7.58, 20.078], [7.451, 8.907, 15.832], [1.221, 3.367, 16.065], [8.23, 0.262, 16.036], [3.616, 2.497, 16.4], [9.798, 9.843, 15.126], [4.428, 4.222, 18.473], [2.062, 8.351, 15.312], [7.322, 1.07, 14.456], [8.197, 9.173, 20.372], [3.055, 0.143, 17.605], [3.86, 7.292, 15.358]]}, "structure_after_r2SCAN": {"cell_angstrom": [10.5, 10.5, 30.0], "elements": "O Si Si O O Si Si O O Si O O Si O O O O O Si O O O O O O O O O Si O O Si O O O Si Si O O O Si O O O Si O O Si O O Si Si Si O Si O O O O Si O O Si Si Si O Si Si O O O O Hf Hf O Hf Hf O O O Hf Hf O O O O O O O O O O Hf O O O Hf Hf Hf O O O O O O Hf O Hf O O O O O O O O O Hf Hf Hf O O O Hf O O O Hf O O Hf Hf Hf O O Hf O O Hf O O Hf O Hf O O O O Zr Ra Ra O O O Ra Zr O O O O O Zr Ra Zr", "tags": "10001011111010010011000010101010111011110000100001011100011010100010011012111211221212221212222112122111222112121122222121111112121121222211112211111111111111111111", "positions_angstrom": [[10.269, 0.114, 10.145], [2.773, 7.508, 6.344], [5.548, 6.995, 7.148], [3.584, 1.217, 8.089], [2.763, 0.954, 10.504], [3.217, 6.475, 8.854], [10.324, 4.978, 10.838], [2.814, 2.65, 12.452], [4.86, 9.993, 9.889], [6.268, 9.735, 10.746], [8.171, 2.456, 9.648], [2.497, 7.604, 7.944], [2.455, 1.096, 12.089], [8.548, 8.969, 6.186], [0.393, 4.509, 6.923], [10.333, 9.024, 12.291], [6.854, 7.806, 7.66], [10.115, 5.268, 9.286], [4.111, 0.889, 9.587], [4.439, 7.218, 13.13], [9.142, 8.653, 8.756], [6.147, 5.694, 6.387], [2.276, 0.732, 5.957], [8.913, 0.657, 7.723], [1.199, 4.156, 11.013], [10.33, 0.14, 5.579], [0.797, 0.982, 12.377], [8.212, 4.478, 7.63], [10.116, 0.078, 11.74], [4.796, 1.503, 5.807], [9.057, 4.183, 11.431], [2.027, 4.667, 6.876], [3.207, 6.749, 10.464], [8.734, 0.524, 12.284], [5.172, 2.049, 10.033], [0.05, 9.358, 9.177], [5.252, 3.644, 9.791], [6.181, 0.116, 12.169], [6.633, 8.255, 11.091], [1.972, 7.694, 12.446], [6.69, 4.342, 7.087], [7.545, 0.778, 5.463], [4.416, 7.71, 6.192], [2.776, 3.269, 6.467], [7.307, 1.056, 12.844], [5.593, 3.934, 8.23], [2.401, 5.958, 5.909], [9.656, 5.201, 7.738], [9.346, 6.672, 7.127], [7.214, 2.556, 12.252], [8.824, 0.057, 6.191], [2.716, 4.007, 11.586], [0.643, 7.805, 11.561], [0.882, 8.263, 10.041], [1.202, 10.078, 6.284], [2.55, 5.073, 8.365], [4.798, 6.534, 8.508], [10.327, 6.408, 11.641], [3.842, 4.134, 10.42], [6.364, 1.635, 6.22], [6.515, 4.306, 10.577], [6.475, 1.238, 7.802], [7.759, 3.334, 10.967], [3.366, 1.736, 6.574], [7.773, 1.135, 8.786], [0.888, 9.844, 7.875], [3.285, 6.774, 12.105], [8.456, 7.984, 7.452], [6.737, 3.186, 5.975], [2.941, 5.246, 12.598], [7.412, 10.495, 9.843], [1.851, 8.677, 5.691], [5.036, 3.478, 20.052], [4.914, 2.182, 23.868], [9.583, 1.384, 17.114], [5.486, 2.842, 16.863], [1.327, 8.647, 20.098], [3.163, 1.034, 24.293], [6.342, 0.975, 16.975], [0.926, 9.721, 18.444], [3.161, 10.1, 22.765], [6.666, 10.098, 22.764], [6.735, 3.772, 15.757], [4.914, 3.435, 22.287], [9.133, 5.717, 15.453], [6.666, 8.725, 24.234], [10.164, 8.724, 24.245], [8.425, 8.687, 22.282], [1.659, 0.818, 15.458], [3.162, 6.286, 24.294], [6.556, 10.0, 20.701], [4.914, 0.71, 22.478], [10.161, 4.844, 22.77], [8.413, 5.963, 22.474], [6.665, 1.033, 24.292], [6.839, 4.63, 20.65], [8.365, 6.12, 19.772], [4.913, 7.433, 23.865], [3.173, 5.715, 18.403], [1.406, 8.687, 22.282], [8.416, 3.437, 22.285], [10.24, 10.028, 20.656], [3.182, 9.376, 20.534], [5.42, 9.369, 18.538], [1.413, 0.714, 22.476], [3.16, 4.846, 22.772], [4.912, 5.96, 22.479], [1.244, 3.639, 19.976], [7.053, 7.556, 20.333], [6.665, 3.475, 24.24], [6.688, 2.779, 18.943], [8.416, 0.714, 22.473], [10.227, 2.354, 20.321], [7.806, 6.839, 17.926], [1.413, 3.435, 22.289], [3.16, 8.726, 24.233], [6.664, 6.285, 24.292], [8.416, 2.18, 23.867], [6.664, 4.847, 22.769], [6.483, 8.236, 17.076], [4.915, 8.685, 22.282], [8.335, 1.06, 19.658], [3.082, 5.96, 16.436], [8.404, 3.158, 20.069], [1.574, 2.058, 18.726], [3.157, 4.443, 20.485], [9.934, 4.815, 20.623], [8.415, 7.433, 23.865], [4.678, 1.594, 19.616], [10.159, 3.472, 24.243], [10.413, 0.929, 18.835], [6.449, 0.708, 18.952], [1.41, 7.434, 23.866], [1.977, 7.234, 18.976], [10.16, 6.281, 24.294], [10.164, 10.095, 22.767], [10.164, 1.03, 24.294], [1.411, 5.961, 22.478], [5.061, 8.385, 20.213], [4.741, 8.734, 16.127], [4.666, 6.782, 19.222], [7.706, 5.261, 16.579], [3.164, 3.475, 24.244], [1.413, 2.18, 23.871], [2.968, -0.058, 13.024], [8.003, 9.568, 18.122], [1.384, 4.709, 18.35], [6.092, 6.52, 15.925], [1.372, 9.898, 14.322], [10.624, 7.473, 16.846], [7.446, 7.321, 13.311], [8.561, 4.483, 18.453], [9.758, 7.588, 19.816], [7.508, 8.888, 15.585], [1.369, 3.329, 15.936], [8.389, 0.187, 15.943], [3.823, 2.507, 16.088], [9.946, 9.764, 15.06], [4.632, 4.197, 18.229], [2.21, 8.334, 15.238], [7.442, 1.075, 14.422], [8.421, 9.185, 20.107], [3.275, 0.132, 17.388], [3.973, 7.262, 15.219]]}, "run_times": ["melt and quench of 2 cells with the learned potential PET-MAD, 64 runs (164 atoms): 1,951 to 5,797 s each on 4 vCPUs (AMD EPYC, Intel Xeon).", "r²SCAN relaxation, 128 runs (164 atoms): 260 to 1,866 s each on 16 vCPUs (AMD EPYC, Intel Xeon).", "HSE06 single point, 4 runs (164 atoms): 632 to 1,075 s each on 16 vCPUs (AMD EPYC, Intel Xeon)."]}